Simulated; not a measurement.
{"formula": "CsRbGeTeS2", "space_group": "C2/m", "property": "electric field gradients and quadrupole couplings", "method": {"name": "r²SCAN+rVV10", "program": "dft", "known_error": "In our tests on 74 crystals, 83 quadrupole couplings of various elements lay typically 10% from the measured ones, and within 25% four times in five, though small ones can be far off."}, "notes": ["The gradients are for atoms at rest. Vzz is the tensor's principal value of largest size. A coupling is the size of eQVzz/h, for the isotope's tabulated quadrupole moment Q (Stone, IAEA, INDC(NDS)-0833, 2021). A site's number counts its element's sites in the structure's order.", "Spin–orbit coupling is left out, which can move the gradients at and beside Te. In our tests it moved some heavy elements' by next to nothing, and Bi's in Bi₂Se₃ by over half.", "The remaining notes are on the crystal's structure and ground state.", "The gap in r²SCAN+rVV10 is typically 20 to 30% too narrow, by our tests."], "caution": "Some of these results are doubtful; see the notes after them.", "values": {"sites": {"Cs": {"Vzz_1e21_V_per_m2": -6.02, "asymmetry": 0.91, "isotope": "133Cs", "quadrupole_coupling_size_MHz": 0.5, "highest_NQR_line_MHz": 0.097}, "Rb": {"Vzz_1e21_V_per_m2": -2.74, "asymmetry": 0.95, "Vzz_axis": "at 36° to its shortest bond (to S)", "isotope": "87Rb", "quadrupole_coupling_size_MHz": 8.85, "highest_NQR_line_MHz": 5.05}, "Ge": {"Vzz_1e21_V_per_m2": -8.73, "asymmetry": 0.74, "isotope": "73Ge", "quadrupole_coupling_size_MHz": 41.4, "highest_NQR_line_MHz": 6.58}, "Te": {"Vzz_1e21_V_per_m2": 64.3, "asymmetry": 0.06}, "S1": {"Vzz_1e21_V_per_m2": -14.8, "asymmetry": 0.5, "isotope": "33S", "quadrupole_coupling_size_MHz": 24.9, "highest_NQR_line_MHz": 13.0}, "S2": {"Vzz_1e21_V_per_m2": 16.7, "asymmetry": 0.19, "isotope": "33S", "quadrupole_coupling_size_MHz": 28.0, "highest_NQR_line_MHz": 14.1}}}, "structure": {"cell": {"a": 14.604, "b": 7.371, "c": 10.35, "beta": 128.61}, "sites": [["Cs", "4i", 0.1828, 0, 0.7976], ["Rb", "4i", 0.4072, 0, 0.6639], ["Ge", "4i", 0.1163, 0, 0.1851], ["Te", "4i", 0.3158, 0, 0.2562], ["S", "4g", 0, 0.2283, 0], ["S", "4i", 0.1155, 0, 0.3926]], "relaxed_in": "r²SCAN+rVV10", "starting_structure": "a calculated one from the Open Quantum Materials Database"}, "ground_state": {"method": "r²SCAN+rVV10", "program": "dft", "energy_above_hull_meV_per_atom": 34, "magnetic_order": "none"}, "notes_on_the_results": {"notes": ["Where the asymmetry is near 1, Vzz's sign and axis say little."]}, "run_times": {"this_property": ["r²SCAN+rVV10 single point with electric field gradients (12 atoms, 96 k-points): 24 s on 16 vCPUs (Intel Xeon)."]}}